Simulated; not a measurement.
{"formula": "La4Y3S8", "space_group": "C2/m", "property": "Bader charges", "method": {"name": "r²SCAN+rVV10, with Bader's analysis of the density", "program": "our DFT code", "known_error": "In our tests on over 100 crystals, our DFT code's and VASP's mean charges of an element differed by 0.01 e in the median, and by about 0.3 e at most, in perchlorates, where our DFT code's match a calculation with all the electrons."}, "notes": ["Sites are numbered by element in the order of the structure's list, and are given only where an element's atoms differ by 0.05 e or more.", "A Bader charge is not an oxidation state: in a salt it's usually smaller, and in an alloy it also counts how the atoms share the space.", "Our own script averages the atoms' charges, and gives any maximum of the density on a bond between two like atoms of a non-metal or metalloid to those atoms.", "Electrons between the atoms, as in an electride, count as an atom's unless the density has a maximum there."], "values": {"mean_charges_e": {"La": 1.65, "Y": 1.83, "S": -1.51}, "charges_of_unlike_sites_e": {"La1": 1.61, "La2": 1.68, "La3": 1.65, "S1": -1.63, "S2": -1.47, "S3": -1.5, "S4": -1.44}, "mean_basin_volumes_Å3": {"La": 21.4, "Y": 16.0, "S": 29.6}}, "structure": {"cell": {"a": 11.394, "b": 11.401, "c": 8.031, "beta": 134.74}, "sites": [["La", "2a", 0, 0, 0], ["La", "2d", 0, 0.5, 0.5], ["La", "4e", 0.25, 0.25, 0], ["Y", "2b", 0, 0.5, 0], ["Y", "4f", 0.25, 0.25, 0.5], ["S", "4g", 0, 0.2566, 0], ["S", "4h", 0, 0.2461, 0.5], ["S", "4i", 0.2523, 0, 0.5132], ["S", "4i", 0.2541, 0, 0.9936]], "relaxed_in": "r²SCAN+rVV10", "starting_structure": "a calculated one from the Alexandria database"}, "ground_state": {"method": "r²SCAN+rVV10", "program": "our DFT code", "energy_above_hull_meV_per_atom": 82, "magnetic_order": "none"}, "run_times": {"this_property": ["Our DFT code, r²SCAN+rVV10 single point with Bader charges (15 atoms, 6×6×6 k-mesh): 24 s on 16 vCPUs (AMD EPYC)."]}}